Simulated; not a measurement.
{"formula": "SnS2", "space_group": "R-3m", "property": "lattice thermal conductivity", "of": {"temperature_K": 300}, "method": {"name": "the phonons' Boltzmann equation with three-phonon, four-phonon and isotope scattering, and wave-like tunnelling between branches, on forces from r²SCAN+rVV10", "program": "The DFT code, phono3py 4.13 and FourPhonon 1.3, with our own scripts for the force constants", "known_error": "In our test of r²SCAN+rVV10 near 300 K on 14 crystals of layers or chains, and none of molecules, it was typically a factor of 1.4 from the measured value, and mostly too high."}, "notes": ["The conductivity is a mean over directions, for the perfect lattice as it is at 0 K, whether or not that survives to this temperature.", "The force constants were fitted to the forces in 100 randomly displaced supercells, with Born charges found by perturbation theory with r²SCAN.", "The strongest bonds set the cubic forces' share, which says little of a loosely held atom.", "The carriers' medians are weighted by the heat that each mode carries, and that of the free path needn't be the product of the other two. These medians follow whichever modes still carry the heat, so more scattering can raise them.", "Branches are counted from the lowest at each wavevector.", "The phonons' mesh has 1,089 wavevectors, and a listed mode's share of the heat is that of all its equivalent wavevectors together. The modes nearest Γ also stand for the longer waves that the mesh misses, so their shares, and those of the lowest frequencies, depend on the mesh.", "Tunnelling between branches is in the conductivity, and is left out of the shares of the heat and of the medians. Tunnelling isn't calculated again for any figure in grains, with one isotope or without four-phonon scattering.", "The grains' walls are taken to scatter every phonon.", "Wavevectors q are in the reciprocal axes of the conventional cell.", "The values leave out spin–orbit coupling.", "The remaining notes are on the crystal's structure and ground state.", "The gap in r²SCAN+rVV10 is typically 20 to 30% too narrow, by our tests."], "caution": "Some of these results are doubtful; see the notes after them.", "structure": {"cell": {"a": 3.661, "c": 53.699}, "sites": [["Sn", "3a", 0, 0, 0], ["Sn", "6c", 0, 0, 0.4445], ["S", "6c", 0, 0, 0.1385], ["S", "6c", 0, 0, 0.2494], ["S", "6c", 0, 0, 0.3606]], "relaxed_in": "r²SCAN+rVV10", "starting_structure": "a calculated one from the Materials Cloud three-dimensional crystals database, as copied in the data set Massive Atomic Diversity"}, "values": {"conductivity_W_per_m_K": 10, "conductivity_by_axis_W_per_m_K": null, "isotopically_pure_conductivity_W_per_m_K": 10, "conductivity_in_100_nm_grains_W_per_m_K": 6.4, "lattice_thermal_diffusivity_mm2_per_s": 6.3, "isochoric_heat_capacity_MJ_per_m3_K": 1.63, "heat_carriers": {"median_free_path_nm": 47, "median_speed_km_per_s": 3.1, "median_lifetime_ps": 15, "percent_of_heat_capacity_that_carries_half_the_heat": 2.7}, "frequency_below_which_heat_is_carried_cm-1": {"50%": 57, "90%": 135}, "percent_of_heat_by_frequency_cm-1": {"0 to 60": 58, "60 to 80": 6, "80 to 100": 14, "100 to 120": 7, "120 to 140": 7, "140 to 160": 2, "160 to 180": 1, "over 180": 5}, "percent_of_heat_by_branch": {"1": 9, "2": 9, "3": 5, "4": 9, "5": 8, "6": 7, "7 to 27": 52}, "modes_that_carry_the_most_heat": [{"branch": 7, "at": "q = (1/11, 0, 0)", "equivalent_wavevectors": 6, "frequency_cm-1": 52, "speed_km_per_s": 5.3, "lifetime_ps": 31, "percent_of_heat": 2.2}, {"branch": 7, "at": "q = (1/11, 0, 1/3)", "equivalent_wavevectors": 6, "frequency_cm-1": 52, "speed_km_per_s": 5.3, "lifetime_ps": 30, "percent_of_heat": 2.0}, {"branch": 7, "at": "q = (0, 1/11, 1/3)", "equivalent_wavevectors": 6, "frequency_cm-1": 52, "speed_km_per_s": 5.2, "lifetime_ps": 30, "percent_of_heat": 2.0}, {"branch": 7, "at": "q = (1/11, 0, 2/3)", "equivalent_wavevectors": 6, "frequency_cm-1": 52, "speed_km_per_s": 5.2, "lifetime_ps": 30, "percent_of_heat": 1.7}, {"branch": 7, "at": "q = (0, 1/11, 2/3)", "equivalent_wavevectors": 6, "frequency_cm-1": 53, "speed_km_per_s": 5.2, "lifetime_ps": 29, "percent_of_heat": 1.7}, {"branch": 7, "at": "q = (1/11, 0, 1)", "equivalent_wavevectors": 6, "frequency_cm-1": 52, "speed_km_per_s": 5.2, "lifetime_ps": 28, "percent_of_heat": 1.3}, {"branch": 7, "at": "q = (0, 1/11, 1)", "equivalent_wavevectors": 6, "frequency_cm-1": 53, "speed_km_per_s": 5.1, "lifetime_ps": 27, "percent_of_heat": 1.3}, {"branch": 8, "at": "q = (0, 1/11, 4/3)", "equivalent_wavevectors": 6, "frequency_cm-1": 54, "speed_km_per_s": 5.0, "lifetime_ps": 28, "percent_of_heat": 1.1}], "heat_capacity_weighted_anharmonic_linewidth_percent_of_frequency": 1.9, "cubic_forces_at_classical_thermal_displacements_percent_of_harmonic": 16, "four_phonon_percent_of_heat_carrying_phonons_scattering": 4, "tunnelling_percent_of_conductivity": 1}, "measured": ["Measured on SnS2 (P-3m1): thermal conductivity 3.45 W/(m K) (nanostructure, 16 nm, in the basal plane, 295 K, microfabricated thermoelectric measurement platform)."], "ground_state": {"method": "r²SCAN+rVV10", "program": "dft", "energy_above_hull_meV_per_atom": 0, "magnetic_order": "none"}, "notes_on_the_results": {"notes": ["The values by direction aren't settled, since the mesh of phonons is too coarse for them.", "The conductivity would be 5% higher without four-phonon scattering, and 11% lower in the relaxation-time approximation.", "Our own correction for the longest sound waves, which phono3py's mesh samples poorly, gives 7% of the conductivity.", "A separate calculation of its harmonic spectrum, by frozen waves, found no imaginary mode at its own wavevectors."]}, "run_times": {"this_property": ["Drawing of randomly displaced supercells: 1 s on 4 vCPUs (Intel Xeon).", "r²SCAN+rVV10 single point, 52 runs: from 10 s (27 atoms, 9 k-points) to 82 s (27 atoms, 32 k-points) on 4 vCPUs, summing to 20 min.", "r²SCAN+rVV10 single point, 52 runs: from 4 s (36 atoms, 9 k-points) to 18 s (45 atoms, 24 k-points) on 16 vCPUs, summing to 6.9 min.", "r²SCAN DFPT permittivity and Born charges with their ground state (9 atoms, 100 k-points, 100-point k-mesh for the density and further k-points of its own for the field's response): 49 s on 4 vCPUs (Intel Xeon 6975P-C).", "phono3py and FourPhonon, phonon Boltzmann transport with three-phonon scattering and randomly sampled four-phonon processes, after a fit of force constants to given forces (9 atoms, 1,089 three-phonon q-points): 3.8 min on 16 vCPUs (Intel Xeon).", "Together these used 4.3 vCPU-hours."]}}